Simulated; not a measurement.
{"formula": "SrPdIn4", "space_group": "Cmcm", "property": "electric field gradients and quadrupole couplings", "method": {"name": "r²SCAN", "program": "our DFT code", "known_error": "In our tests on 74 crystals, 83 quadrupole couplings of various elements lay typically 10% from the measured ones, and within 25% four times in five, though small ones can be far off."}, "notes": ["The gradients are for atoms at rest. Vzz is the tensor's principal value of largest size. A coupling is the size of eQVzz/h, for the isotope's tabulated quadrupole moment Q (Stone, IAEA, INDC(NDS)-0833, 2021). A site's number counts its element's sites in the structure's order.", "Spin–orbit coupling is left out, which can move the gradients at and beside In. In our tests it moved some heavy elements' by next to nothing, and Bi's in Bi₂Se₃ by over half.", "The gradient at Pd is what is left of large parts that cancel. In our repeats of gradients over 0.3 × 10²¹ V/m² that passed our other checks, our DFT code's and VASP's sizes differed by over a quarter at 3 of 36 sites of Pd and 12 of 55 of Pt."], "caution": "Some of these results are doubtful; see the notes after them.", "values": {"sites": {"Sr": {"Vzz_1e21_V_per_m2": 3.91, "asymmetry": 0.07, "isotope": "87Sr", "quadrupole_coupling_size_MHz": 28.8, "highest_NQR_line_MHz": 4.8}, "Pd": {"Vzz_1e21_V_per_m2": -1.13, "asymmetry": 0.88, "isotope": "105Pd", "quadrupole_coupling_size_MHz": 18.0, "highest_NQR_line_MHz": 4.86}, "In1": {"Vzz_1e21_V_per_m2": -7.53, "asymmetry": 0.88, "Vzz_axis": "at 75° to its shortest bond (to In)", "isotope": "115In", "quadrupole_coupling_size_MHz": 141, "highest_NQR_line_MHz": 21.9}, "In2": {"Vzz_1e21_V_per_m2": -14.4, "asymmetry": 0.07, "Vzz_axis": "along b (towards a neighbouring Pd)", "isotope": "115In", "quadrupole_coupling_size_MHz": 269, "highest_NQR_line_MHz": 44.9}, "In3": {"Vzz_1e21_V_per_m2": -8.46, "asymmetry": 0.92, "Vzz_axis": "towards a neighbouring In", "isotope": "115In", "quadrupole_coupling_size_MHz": 158, "highest_NQR_line_MHz": 24.4}}}, "structure": {"cell": {"a": 4.583, "b": 17.196, "c": 7.516}, "sites": [["Sr", "4c", 0, 0.3766, 0.25], ["Pd", "4c", 0, 0.7251, 0.25], ["In", "4a", 0, 0, 0], ["In", "4c", 0, 0.5697, 0.25], ["In", "8f", 0, 0.1851, 0.0511]], "relaxed_in": "r²SCAN", "starting_structure": "a calculated one from the Materials Project"}, "ground_state": {"method": "r²SCAN", "program": "our DFT code", "energy_above_hull_meV_per_atom": 2, "magnetic_order": "none"}, "notes_on_the_results": {"notes": ["By Löwdin's projections, In1's p orbital along the axis of Vzz holds 0.72 electrons, and the two across it 0.61 each on average; In2's p orbital along the axis of Vzz holds 0.74 electrons, and the two across it 0.57 each on average; In3's p orbital along the axis of Vzz holds 0.76 electrons, and the two across it 0.66 each on average. These counts move charge from anions to cations, so they compare only between sites with like neighbours, and to about 0.03 electron. In our tests an imbalance of under 0.2 electron followed the gradient poorly.", "At Sr and Pd, a coarser mesh of k-points may change the gradient by up to a quarter, or by 0.04 × 10²¹ V/m² where it is small.", "Where the asymmetry is near 1, Vzz's sign and axis say little."]}, "run_times": {"this_property": ["Our DFT code, r²SCAN single point with electric field gradients, 2 runs (12 atoms): 12 s (360 k-points) and 18 s (756 k-points) on 16 vCPUs (AMD EPYC).", "Our DFT code, r²SCAN single point (12 atoms, 360 k-points): 14 s on 16 vCPUs (AMD EPYC).", "Together these used 12 vCPU-minutes."]}}